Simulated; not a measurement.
{"formula": "Sr3CoRuO6", "space_group": "C2/c", "property": "Bader charges", "method": {"name": "r²SCAN+U (U = 2.3 eV on Co), with Bader's analysis of the density", "program": "our DFT code", "known_error": "In our tests on over 100 crystals, our DFT code's and VASP's mean charges of an element differed by 0.01 e in the median, and by about 0.3 e at most, in perchlorates, where our DFT code's match a calculation with all the electrons."}, "notes": ["A Bader charge is not an oxidation state: in a salt it's usually smaller, and in an alloy it also counts how the atoms share the space.", "Our own script averages the atoms' charges, and gives any maximum of the density on a bond between two like atoms of a non-metal or metalloid to those atoms.", "The remaining notes are on the crystal's structure and ground state.", "r²SCAN+U can choose the wrong magnetic order, or give one to a crystal that really has none.", "With a U, an order of the d orbitals can distort a crystal far more than it really does."], "caution": "The crystal's structure or ground state is in some doubt; see the notes after the results.", "values": {"mean_charges_e": {"Sr": 1.59, "Co": 1.29, "Ru": 1.73, "O": -1.3}, "mean_basin_volumes_Å3": {"Sr": 16.0, "Co": 11.2, "Ru": 10.3, "O": 13.3}}, "structure": {"cell": {"a": 9.116, "b": 9.638, "c": 6.794, "beta": 92.68}, "sites": [["Sr", "4e", 0, 0.1148, 0.25], ["Sr", "8f", 0.1832, 0.4323, 0.3897], ["Co", "4e", 0, 0.7637, 0.25], ["Ru", "4c", 0.25, 0.25, 0], ["O", "8f", 0.0695, 0.3484, 0.0544], ["O", "8f", 0.1224, 0.0868, 0.9082], ["O", "8f", 0.2145, 0.3141, 0.7142]], "relaxed_in": "r²SCAN+U (U = 2.3 eV on Co)", "starting_structure": "a calculated one from the Materials Project"}, "ground_state": {"method": "r²SCAN+U", "program": "our DFT code", "energy_above_hull_meV_per_atom": 0, "magnetic_order": "antiferromagnetic"}, "notes_on_the_results": {"notes": ["The remaining notes are on the crystal's structure and ground state.", "The crystal's relaxation began in space group R-3c with 22 atoms in the primitive cell, and didn't keep that symmetry.", "The crystal has moments on Ru, which has no U, and in our tests on such compounds the gap in r²SCAN+U was typically a third of HSE06's.", "The ground state leaves out spin–orbit coupling, which is strong on Ru, and can change or remove the moments, and with them the order and any gap."]}, "run_times": {"this_property": ["Our DFT code, r²SCAN+U single point with Bader charges (44 atoms, 64 k-points, spin-polarised): 2.0 min on 16 vCPUs (AMD EPYC)."]}}